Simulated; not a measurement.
{"material": "Hg₀.₂₅Mg₀.₇₅Se₀.₈₁₂₅Te₀.₁₈₇₅/In₀.₀₆₂₅Al₀.₆₈₇₅Ga₀.₂₅Sb on GaSb(110)", "family": "junctions between semiconductors of different families", "design": {"substrate": "GaSb", "face": "110", "first": "Hg0.25Mg0.75Se0.8125Te0.1875", "second": "In0.0625Al0.6875Ga0.25Sb"}, "junction": "Hg₀.₂₅Mg₀.₇₅Se₀.₈₁₂₅Te₀.₁₈₇₅/In₀.₀₆₂₅Al₀.₆₈₇₅Ga₀.₂₅Sb on GaSb(110)", "substrate": "GaSb", "face": "110", "method": "VASP. Each layer is strained to the substrate's lattice and relaxed in r²SCAN+rVV10. Its band edges are HSE06's, plus the shift that spin–orbit coupling gives the valence edge in r²SCAN. A superlattice of the two, relaxed in r²SCAN, lines them up. An alloy's conduction edge is the centre of its lowest unfolded valley. Its valence edge comes from the centre of its cell's three top levels, split again by the standard three-band formula, with its parents' calculated splitting under this strain and the cell's own strength of spin–orbit coupling.", "check_against_measurements": {"summary": "Against 14 measured junctions between families, the barrier for holes missed by 0.38 eV on average and by up to 0.75. Ten have germanium or its tin alloy as one side, six of them from one laboratory, and all ten steps came out too large in size. Only two join a III–V to a II–VI, and both came out about 0.2 eV too small. The other two, with silicon and copper chloride, came out 0.6 eV too small, and silicon-rich layers were left out of these rules after that was seen. Ten were measured on (001), where the offset depends on the interface's make-up, and all were calculated on (110). Barriers for electrons missed by 0.34 on average, their changes were no better than predicting none, and the gaps weren't scored.", "properties": {"barrier for holes": {"bar": "missed, with values 0.38 eV off on average against a bar of 0.34, though its error in a change is 0.17 where predicting no change has 0.49", "least_change_taken_as_resolved": "0.65 eV"}}, "failed": {"barrier for electrons": "an error in a change of 0.34 eV, against a bar of 0.17 and 0.33 for predicting no change"}}, "limits": "The atoms are at rest and the interfaces abrupt. Each layer is taken as coherent and uniform, whether or not it could be grown so. This method's gaps are mostly too small, by up to about 0.3 eV in cubic III–V compounds, 0.5 in cubic II–VI ones and 0.9 in ZnO, so it can close a narrow gap that is really open. Real interfaces between families mix and dope each other, which is left out. Against the centre of the top levels in cells of 256 atoms, in r²SCAN without spin–orbit coupling, an alloy's valence edge was mostly within 0.04 eV, but up to 0.12 too low in alloys of very unlike anions, whose highest, partly localised level lay up to 0.18 above it. The small cell also mixes the valleys, so the conduction edge can lie 0.3 eV above the cell's lowest level, and is then uncertain by about 0.1.", "definition": "A barrier is the step in energy that a carrier meets in passing from the first layer into the second, as the mean of the superlattice's two interfaces. For electrons it is the second layer's conduction edge less the first's, and for holes the first layer's valence edge less the second's.", "barriers_eV": {"HSE06": {"electrons": 0.81, "holes": -1.424}, "HSE06 with spin–orbit coupling": {"electrons": 0.81, "holes": -1.493}}, "alignment_as_calculated": "of type II, with electrons in the first layer and holes in the second, whose edges lie 0.45 eV apart (within the method's error of touching)", "first_layer": {"material": "Hg0.25Mg0.75Se0.8125Te0.1875", "cell": "one special quasirandom structure of 32 atoms", "unstrained_a_by_Vegards_law_A": 6.082, "mean_strain_in_plane_percent": 0.44, "strain_along_growth_axis_percent": -0.64, "mean_tensile_stress_in_plane_GPa": 0.4, "mean_bond_lengths_A": {"Hg–Se": 2.693, "Hg–Te": 2.777, "Mg–Se": 2.583, "Mg–Te": 2.758}, "band_gap_eV": {"HSE06": 2.076, "HSE06 with spin–orbit coupling": 1.947}, "HSE06_valleys_above_conduction_edge_eV": {"Γ": [0.0], "X": [1.6, 1.53, 1.56], "L": [1.71, 1.72, 1.56, 1.71], "Δ": [1.72, 1.66, 1.67]}, "splitting_of_top_two_valence_bands_from_its_parents_under_this_strain_eV": 0.029, "small_cells_own_highest_level_above_the_valence_edge_eV": 0.062, "structure_before_relaxing": {"cell_A": [[8.639, 0.0, 0.0], [0.0, 12.218, 0.0], [0.0, 0.0, 8.578]], "symbols": ["Hg", "Se", "Hg", "Te", "Mg", "Se", "Mg", "Se", "Hg", "Se", "Mg", "Se", "Mg", "Se", "Mg", "Se", "Hg", "Se", "Mg", "Se", "Mg", "Te", "Mg", "Se", "Mg", "Se", "Mg", "Se", "Mg", "Te", "Mg", "Se"], "positions_A": [[0.0, 0.0, 1.072], [0.0, 1.527, 3.217], [2.16, 3.054, 3.217], [2.16, 4.582, 1.072], [0.0, 0.0, 5.362], [0.0, 1.527, 7.506], [2.16, 3.054, 7.506], [2.16, 4.582, 5.362], [0.0, 6.109, 1.072], [0.0, 7.636, 3.217], [2.16, 9.164, 3.217], [2.16, 10.691, 1.072], [0.0, 6.109, 5.362], [0.0, 7.636, 7.506], [2.16, 9.164, 7.506], [2.16, 10.691, 5.362], [4.32, 0.0, 1.072], [4.32, 1.527, 3.217], [6.48, 3.054, 3.217], [6.48, 4.582, 1.072], [4.32, 0.0, 5.362], [4.32, 1.527, 7.506], [6.48, 3.054, 7.506], [6.48, 4.582, 5.362], [4.32, 6.109, 1.072], [4.32, 7.636, 3.217], [6.48, 9.164, 3.217], [6.48, 10.691, 1.072], [4.32, 6.109, 5.362], [4.32, 7.636, 7.506], [6.48, 9.164, 7.506], [6.48, 10.691, 5.362]]}, "structure_after_relaxing": {"cell_A": [[8.639, 0.0, 0.0], [0.0, 12.218, 0.0], [0.0, 0.0, 8.546]], "symbols": ["Hg", "Se", "Hg", "Te", "Mg", "Se", "Mg", "Se", "Hg", "Se", "Mg", "Se", "Mg", "Se", "Mg", "Se", "Hg", "Se", "Mg", "Se", "Mg", "Te", "Mg", "Se", "Mg", "Se", "Mg", "Se", "Mg", "Te", "Mg", "Se"], "positions_A": [[-0.017, -0.001, 1.097], [-0.078, 1.502, 3.301], [2.176, 2.939, 3.27], [2.217, 4.585, 1.034], [-0.007, -0.033, 5.354], [-0.067, 1.538, 7.411], [2.014, 3.022, 7.32], [2.116, 4.667, 5.365], [-0.029, 6.223, 1.085], [-0.034, 7.725, 3.302], [2.129, 9.133, 3.246], [2.123, 10.594, 1.113], [-0.012, 6.14, 5.326], [-0.012, 7.72, 7.385], [2.069, 9.245, 7.464], [2.117, 10.694, 5.315], [4.323, -0.063, 1.088], [4.425, 1.482, 3.289], [6.505, 3.055, 3.243], [6.473, 4.541, 1.12], [4.324, -0.188, 5.227], [4.334, 1.545, 7.375], [6.57, 3.188, 7.465], [6.513, 4.622, 5.308], [4.489, 6.163, 1.197], [4.308, 7.678, 3.256], [6.455, 9.136, 3.248], [6.502, 10.565, 1.101], [4.321, 6.02, 5.243], [4.334, 7.669, 7.455], [6.575, 9.257, 7.436], [6.519, 10.689, 5.303]]}}, "second_layer": {"material": "In0.0625Al0.6875Ga0.25Sb", "cell": "one special quasirandom structure of 32 atoms", "unstrained_a_by_Vegards_law_A": 6.173, "mean_strain_in_plane_percent": -1.04, "strain_along_growth_axis_percent": 0.69, "mean_tensile_stress_in_plane_GPa": -1.3, "mean_bond_lengths_A": {"Al–Sb": 2.657, "Ga–Sb": 2.646, "In–Sb": 2.771}, "band_gap_eV": {"HSE06": 1.461, "HSE06 with spin–orbit coupling": 1.265}, "HSE06_valleys_above_conduction_edge_eV": {"Δ": [0.09, 0.09, 0.0], "L": [0.18, 0.16, 0.01, 0.01], "X": [0.16, 0.18, 0.03], "Γ": [0.26]}, "splitting_of_top_two_valence_bands_from_its_parents_under_this_strain_eV": 0.085, "small_cells_own_highest_level_above_the_valence_edge_eV": -0.001, "structure_before_relaxing": {"cell_A": [[8.639, 0.0, 0.0], [0.0, 12.218, 0.0], [0.0, 0.0, 8.785]], "symbols": ["Al", "Sb", "Al", "Sb", "Al", "Sb", "Ga", "Sb", "Al", "Sb", "Al", "Sb", "Ga", "Sb", "In", "Sb", "Al", "Sb", "Al", "Sb", "Ga", "Sb", "Al", "Sb", "Al", "Sb", "Al", "Sb", "Ga", "Sb", "Al", "Sb"], "positions_A": [[0.0, 0.0, 1.098], [0.0, 1.527, 3.294], [2.16, 3.054, 3.294], [2.16, 4.582, 1.098], [0.0, 0.0, 5.49], [0.0, 1.527, 7.687], [2.16, 3.054, 7.687], [2.16, 4.582, 5.49], [0.0, 6.109, 1.098], [0.0, 7.636, 3.294], [2.16, 9.164, 3.294], [2.16, 10.691, 1.098], [0.0, 6.109, 5.49], [0.0, 7.636, 7.687], [2.16, 9.164, 7.687], [2.16, 10.691, 5.49], [4.32, 0.0, 1.098], [4.32, 1.527, 3.294], [6.48, 3.054, 3.294], [6.48, 4.582, 1.098], [4.32, 0.0, 5.49], [4.32, 1.527, 7.687], [6.48, 3.054, 7.687], [6.48, 4.582, 5.49], [4.32, 6.109, 1.098], [4.32, 7.636, 3.294], [6.48, 9.164, 3.294], [6.48, 10.691, 1.098], [4.32, 6.109, 5.49], [4.32, 7.636, 7.687], [6.48, 9.164, 7.687], [6.48, 10.691, 5.49]]}, "structure_after_relaxing": {"cell_A": [[8.639, 0.0, 0.0], [0.0, 12.218, 0.0], [0.0, 0.0, 8.79]], "symbols": ["Al", "Sb", "Al", "Sb", "Al", "Sb", "Ga", "Sb", "Al", "Sb", "Al", "Sb", "Ga", "Sb", "In", "Sb", "Al", "Sb", "Al", "Sb", "Ga", "Sb", "Al", "Sb", "Al", "Sb", "Al", "Sb", "Ga", "Sb", "Al", "Sb"], "positions_A": [[-0.013, 0.029, 1.11], [-0.01, 1.542, 3.298], [2.161, 3.067, 3.299], [2.161, 4.565, 1.089], [-0.015, 0.036, 5.485], [0.009, 1.53, 7.692], [2.164, 3.066, 7.684], [2.16, 4.578, 5.501], [-0.01, 6.095, 1.11], [0.001, 7.62, 3.31], [2.164, 9.162, 3.309], [2.16, 10.747, 1.188], [-0.009, 6.091, 5.483], [-0.081, 7.554, 7.68], [2.162, 9.176, 7.686], [2.166, 10.764, 5.413], [4.333, 0.027, 1.108], [4.331, 1.538, 3.303], [6.479, 3.068, 3.3], [6.478, 4.552, 1.107], [4.33, 0.035, 5.481], [4.313, 1.522, 7.681], [6.479, 3.064, 7.687], [6.48, 4.565, 5.485], [4.329, 6.094, 1.11], [4.32, 7.615, 3.307], [6.477, 9.168, 3.305], [6.48, 10.675, 1.096], [4.329, 6.09, 5.483], [4.399, 7.549, 7.682], [6.475, 9.171, 7.681], [6.47, 10.696, 5.494]]}}, "superlattice_before_relaxing": {"cell_A": [[8.639, 0.0, 0.0], [0.0, 12.218, 0.0], [0.0, 0.0, 34.674]], "symbols": ["Hg", "Se", "Hg", "Te", "Mg", "Se", "Mg", "Se", "Hg", "Se", "Mg", "Se", "Mg", "Se", "Mg", "Se", "Hg", "Se", "Mg", "Se", "Mg", "Te", "Mg", "Se", "Mg", "Se", "Mg", "Se", "Mg", "Te", "Mg", "Se", "Hg", "Se", "Hg", "Te", "Mg", "Se", "Mg", "Se", "Hg", "Se", "Mg", "Se", "Mg", "Se", "Mg", "Se", "Hg", "Se", "Mg", "Se", "Mg", "Te", "Mg", "Se", "Mg", "Se", "Mg", "Se", "Mg", "Te", "Mg", "Se", "Al", "Sb", "Al", "Sb", "Al", "Sb", "Ga", "Sb", "Al", "Sb", "Al", "Sb", "Ga", "Sb", "In", "Sb", "Al", "Sb", "Al", "Sb", "Ga", "Sb", "Al", "Sb", "Al", "Sb", "Al", "Sb", "Ga", "Sb", "Al", "Sb", "Al", "Sb", "Al", "Sb", "Al", "Sb", "Ga", "Sb", "Al", "Sb", "Al", "Sb", "Ga", "Sb", "In", "Sb", "Al", "Sb", "Al", "Sb", "Ga", "Sb", "Al", "Sb", "Al", "Sb", "Al", "Sb", "Ga", "Sb", "Al", "Sb"], "positions_A": [[8.622, 12.217, 1.097], [8.561, 1.502, 3.301], [2.176, 2.939, 3.27], [2.217, 4.585, 1.034], [8.632, 12.185, 5.354], [8.572, 1.538, 7.411], [2.014, 3.022, 7.32], [2.116, 4.667, 5.365], [8.611, 6.223, 1.085], [8.606, 7.725, 3.302], [2.129, 9.133, 3.246], [2.123, 10.594, 1.113], [8.627, 6.14, 5.326], [8.628, 7.72, 7.385], [2.069, 9.245, 7.464], [2.117, 10.694, 5.315], [4.323, 12.155, 1.088], [4.425, 1.482, 3.289], [6.505, 3.055, 3.243], [6.473, 4.541, 1.12], [4.324, 12.03, 5.227], [4.334, 1.545, 7.375], [6.57, 3.188, 7.465], [6.513, 4.622, 5.308], [4.489, 6.163, 1.197], [4.308, 7.678, 3.256], [6.455, 9.136, 3.248], [6.502, 10.565, 1.101], [4.321, 6.02, 5.243], [4.334, 7.669, 7.455], [6.575, 9.257, 7.436], [6.519, 10.689, 5.303], [8.622, 12.217, 9.643], [8.561, 1.502, 11.848], [2.176, 2.939, 11.817], [2.217, 4.585, 9.581], [8.632, 12.185, 13.9], [8.572, 1.538, 15.957], [2.014, 3.022, 15.866], [2.116, 4.667, 13.912], [8.611, 6.223, 9.632], [8.606, 7.725, 11.848], [2.129, 9.133, 11.792], [2.123, 10.594, 9.66], [8.627, 6.14, 13.873], [8.628, 7.72, 15.932], [2.069, 9.245, 16.01], [2.117, 10.694, 13.862], [4.323, 12.155, 9.635], [4.425, 1.482, 11.835], [6.505, 3.055, 11.789], [6.473, 4.541, 9.667], [4.324, 12.03, 13.774], [4.334, 1.545, 15.921], [6.57, 3.188, 16.012], [6.513, 4.622, 13.854], [4.489, 6.163, 9.744], [4.308, 7.678, 11.803], [6.455, 9.136, 11.795], [6.502, 10.565, 9.647], [4.321, 6.02, 13.789], [4.334, 7.669, 16.002], [6.575, 9.257, 15.983], [6.519, 10.689, 13.85], [8.626, 0.029, 18.203], [8.63, 1.542, 20.391], [2.161, 3.067, 20.391], [2.161, 4.565, 18.182], [8.625, 0.036, 22.578], [0.009, 1.53, 24.785], [2.164, 3.066, 24.777], [2.16, 4.578, 22.594], [8.63, 6.095, 18.203], [0.001, 7.62, 20.403], [2.164, 9.162, 20.402], [2.16, 10.747, 18.281], [8.63, 6.091, 22.576], [8.559, 7.554, 24.772], [2.162, 9.176, 24.779], [2.166, 10.764, 22.506], [4.333, 0.027, 18.201], [4.331, 1.538, 20.396], [6.479, 3.068, 20.393], [6.478, 4.552, 18.2], [4.33, 0.035, 22.574], [4.313, 1.522, 24.773], [6.479, 3.064, 24.78], [6.48, 4.565, 22.578], [4.329, 6.094, 18.203], [4.32, 7.615, 20.4], [6.477, 9.168, 20.398], [6.48, 10.675, 18.189], [4.329, 6.09, 22.576], [4.399, 7.549, 24.775], [6.475, 9.171, 24.774], [6.47, 10.696, 22.587], [8.626, 0.029, 26.993], [8.63, 1.542, 29.181], [2.161, 3.067, 29.182], [2.161, 4.565, 26.972], [8.625, 0.036, 31.368], [0.009, 1.53, 33.575], [2.164, 3.066, 33.568], [2.16, 4.578, 31.384], [8.63, 6.095, 26.993], [0.001, 7.62, 29.193], [2.164, 9.162, 29.192], [2.16, 10.747, 27.072], [8.63, 6.091, 31.366], [8.559, 7.554, 33.563], [2.162, 9.176, 33.57], [2.166, 10.764, 31.296], [4.333, 0.027, 26.991], [4.331, 1.538, 29.187], [6.479, 3.068, 29.183], [6.478, 4.552, 26.99], [4.33, 0.035, 31.365], [4.313, 1.522, 33.564], [6.479, 3.064, 33.57], [6.48, 4.565, 31.368], [4.329, 6.094, 26.994], [4.32, 7.615, 29.19], [6.477, 9.168, 29.189], [6.48, 10.675, 26.979], [4.329, 6.09, 31.366], [4.399, 7.549, 33.565], [6.475, 9.171, 33.564], [6.47, 10.696, 31.378]]}, "superlattice_after_relaxing": {"cell_A": [[8.639, 0.0, 0.0], [0.0, 12.218, 0.0], [0.0, 0.0, 34.674]], "symbols": ["Hg", "Se", "Hg", "Te", "Mg", "Se", "Mg", "Se", "Hg", "Se", "Mg", "Se", "Mg", "Se", "Mg", "Se", "Hg", "Se", "Mg", "Se", "Mg", "Te", "Mg", "Se", "Mg", "Se", "Mg", "Se", "Mg", "Te", "Mg", "Se", "Hg", "Se", "Hg", "Te", "Mg", "Se", "Mg", "Se", "Hg", "Se", "Mg", "Se", "Mg", "Se", "Mg", "Se", "Hg", "Se", "Mg", "Se", "Mg", "Te", "Mg", "Se", "Mg", "Se", "Mg", "Se", "Mg", "Te", "Mg", "Se", "Al", "Sb", "Al", "Sb", "Al", "Sb", "Ga", "Sb", "Al", "Sb", "Al", "Sb", "Ga", "Sb", "In", "Sb", "Al", "Sb", "Al", "Sb", "Ga", "Sb", "Al", "Sb", "Al", "Sb", "Al", "Sb", "Ga", "Sb", "Al", "Sb", "Al", "Sb", "Al", "Sb", "Al", "Sb", "Ga", "Sb", "Al", "Sb", "Al", "Sb", "Ga", "Sb", "In", "Sb", "Al", "Sb", "Al", "Sb", "Ga", "Sb", "Al", "Sb", "Al", "Sb", "Al", "Sb", "Ga", "Sb", "Al", "Sb"], "positions_A": [[8.66, 12.231, 0.912], [8.543, 1.294, 3.339], [2.152, 2.707, 3.283], [2.176, 4.464, 1.085], [8.62, 11.984, 5.37], [8.591, 1.347, 7.43], [2.019, 2.845, 7.307], [2.116, 4.495, 5.36], [8.584, 6.226, 0.934], [8.623, 7.532, 3.334], [2.147, 8.934, 3.289], [2.162, 10.571, 1.286], [8.62, 5.955, 5.349], [8.614, 7.531, 7.416], [2.047, 9.057, 7.472], [2.117, 10.51, 5.348], [4.297, 12.25, 0.9], [4.422, 1.305, 3.319], [6.498, 2.827, 3.289], [6.47, 4.364, 1.161], [4.323, 11.846, 5.242], [4.342, 1.365, 7.392], [6.592, 2.988, 7.458], [6.512, 4.44, 5.315], [4.482, 6.011, 1.212], [4.338, 7.499, 3.286], [6.493, 8.96, 3.215], [6.472, 10.498, 1.09], [4.326, 5.836, 5.271], [4.326, 7.494, 7.48], [6.572, 9.079, 7.434], [6.511, 10.495, 5.292], [8.633, 12.043, 9.675], [8.558, 1.331, 11.888], [2.178, 2.769, 11.833], [2.229, 4.401, 9.589], [8.638, 12.0, 13.922], [8.634, 1.384, 16.023], [2.039, 3.003, 16.014], [2.119, 4.492, 13.936], [8.623, 6.042, 9.668], [8.627, 7.544, 11.904], [2.161, 8.934, 11.757], [2.129, 10.412, 9.657], [8.623, 5.933, 13.906], [8.638, 7.5, 16.037], [2.04, 9.112, 15.939], [2.124, 10.526, 13.794], [4.325, 11.988, 9.66], [4.426, 1.298, 11.881], [6.496, 2.863, 11.74], [6.479, 4.359, 9.646], [4.33, 11.869, 13.836], [4.319, 1.416, 15.99], [6.594, 3.011, 15.94], [6.515, 4.435, 13.792], [4.502, 5.984, 9.76], [4.343, 7.493, 11.831], [6.488, 8.97, 11.785], [6.509, 10.39, 9.646], [4.327, 5.817, 13.802], [4.319, 7.534, 15.996], [6.598, 9.109, 15.994], [6.526, 10.515, 13.846], [8.637, 0.143, 18.185], [8.632, 1.709, 20.344], [2.149, 3.249, 20.411], [2.129, 4.703, 18.205], [8.62, 0.204, 22.539], [0.003, 1.699, 24.754], [2.159, 3.233, 24.783], [2.162, 4.748, 22.612], [8.637, 6.266, 18.2], [-0.004, 7.805, 20.387], [2.151, 9.352, 20.365], [2.126, 10.792, 18.144], [8.624, 6.247, 22.54], [8.551, 7.725, 24.738], [2.158, 9.349, 24.775], [2.167, 10.938, 22.491], [4.313, 0.046, 18.274], [4.322, 1.712, 20.359], [6.486, 3.252, 20.355], [6.509, 4.702, 18.147], [4.329, 0.219, 22.545], [4.31, 1.694, 24.753], [6.475, 3.239, 24.788], [6.471, 4.72, 22.571], [4.321, 6.168, 18.28], [4.319, 7.804, 20.391], [6.484, 9.356, 20.417], [6.506, 10.796, 18.194], [4.329, 6.266, 22.558], [4.398, 7.72, 24.768], [6.471, 9.345, 24.788], [6.463, 10.872, 22.608], [8.622, 0.2, 26.96], [8.628, 1.71, 29.152], [2.152, 3.247, 29.176], [2.153, 4.74, 26.971], [8.608, 0.18, 31.314], [-0.032, 1.707, 33.481], [2.16, 3.151, 33.462], [2.164, 4.779, 31.371], [8.624, 6.271, 26.955], [-0.003, 7.795, 29.152], [2.157, 9.344, 29.235], [2.153, 10.914, 27.09], [8.615, 6.267, 31.315], [8.525, 7.812, 33.441], [2.226, 9.284, 33.654], [2.171, 10.927, 31.381], [4.328, 0.191, 26.955], [4.324, 1.722, 29.132], [6.479, 3.242, 29.223], [6.476, 4.722, 27.015], [4.339, 0.194, 31.268], [4.337, 1.687, 33.442], [6.464, 3.259, 33.672], [6.464, 4.742, 31.431], [4.325, 6.263, 26.982], [4.31, 7.792, 29.176], [6.47, 9.333, 29.209], [6.477, 10.845, 27.0], [4.333, 6.313, 31.371], [4.432, 7.629, 33.639], [6.403, 9.351, 33.637], [6.456, 10.848, 31.415]]}, "run_times": ["r²SCAN+rVV10 relaxation of a strained layer in VASP, 2 runs (32 atoms): 1,463 to 4,847 s each on 16 vCPUs (AMD EPYC).", "r²SCAN and HSE06 levels of a strained layer in VASP, 2 runs (32 atoms): 1,118 to 2,092 s each on 16 vCPUs (AMD EPYC).", "r²SCAN levels of a strained layer, without and with spin–orbit coupling, in VASP, 2 runs (32 atoms): 507 to 631 s each on 16 vCPUs (AMD EPYC).", "r²SCAN relaxation of the superlattice in VASP, 2 runs (128 atoms): 2,435 to 5,993 s each on 60 vCPUs (AMD EPYC)."]}